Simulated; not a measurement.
{"formula": "YFeO3", "space_group": "Pnma", "property": "relaxed structure and ground state", "method": {"name": "PBEsol", "program": "dft", "in_general": "The crystal is relaxed with density functional theory in a plane-wave PAW code, using PBEsol, a GGA functional, with spin. DFT starts from a learned potential's guess (PET-MAD or PET-OMat) where that lies near the starting structure, and from the starting structure too where the guess goes far. A few collinear magnetic orders are tried wherever a moment survives, and the relaxation keeps the starting symmetry unless such an order lowers it. All this is at 0 K, for perfectly ordered crystals, without zero-point energy, spin–orbit coupling, a Hubbard U or long-range dispersion forces."}, "values": {"volume_Å3_per_atom": 10.96, "density_g_per_cm3": 5.84, "formation_energy_eV_per_atom": -2.491, "band_gap_eV": 0.37, "least_direct_gap_eV": 0.37, "magnetic_order": "antiferromagnetic", "net_spin_moment_μB_per_formula_unit": 0.0, "largest_atomic_spin_moment_μB": 3.44}, "structure": {"cell": {"a": 5.601, "b": 7.512, "c": 5.21}, "sites": [["Y", "4c", 0.0741, 0.25, 0.479], ["Fe", "4a", 0, 0, 0], ["O", "4c", 0.4606, 0.25, 0.6124], ["O", "8d", 0.1936, 0.5572, 0.6915]], "relaxed_in": "PBEsol", "starting_structure": "a measured one from the Crystallography Open Database", "before_relaxation": {"space_group": "Pnma", "cell": {"a": 5.588, "b": 7.595, "c": 5.274}, "sites": [["Y", "4c", 0.0685, 0.25, 0.4821], ["Fe", "4a", 0, 0, 0], ["O", "4c", 0.4603, 0.25, 0.6104], ["O", "8d", 0.1954, 0.5567, 0.6922]]}}, "measured": ["Measured at an unlisted temperature: a = 5.588 Å, b = 7.595 Å and c = 5.274 Å (Acta Crystallographica B, 1995; COD 2101386). The relaxed volume is 2.1% smaller. In the measured cell, the relaxed fractional coordinates put every atom within 0.04 Å of its measured place."], "notes_on_the_results": {"notes": ["Relaxed YFeO₃: space group Pnma, 20 atoms in the primitive cell, 10.96 Å³ per atom, 5.84 g/cm³", "Neighbours: Y has 8 O at 2.22 to 2.65 Å [1 more O at 3.15 Å]. Fe has 6 O (2 at 1.98, 2 at 1.99 and 2 at 2.03 Å) [FeO₆ octahedron]. O1 has 2 Fe at 1.98 Å (143° apart) and 2 Y at 2.22 and 2.27 Å. O2 has 2 Fe at 1.99 and 2.03 Å (144° apart) and 3 Y (1 at 2.27, 1 at 2.46 and 1 at 2.65 Å). The shortest Y–Fe distance is 3.04 Å, Y–Y 3.68 Å and Fe–Fe 3.76 Å.", "Formation energy: −2.491 eV per atom, from hcp Y (space group P6_3/mmc), hcp Fe (space group P6_3/mmc, antiferromagnetic in PBEsol, unlike the real metal; PBEsol puts this form 37 meV per atom lower than bcc Fe) and O₂ molecules.", "Magnetism: antiferromagnetic, with no net moment. Spins are opposed in all of the Fe–Fe pairs at 3.76 Å and in all at 3.82 Å. The spins form alternating (110) layers, 2.2 Å apart. The pairs that O bridges at over 140° are Fe–O–Fe at 3.76 Å (143°) and 3.82 Å (144°), all opposed. The moments within atomic spheres, whose radii are about 0.4 of each atom's shortest bond and so grow with it, are Fe ±3.44 μB.", "This is the lowest state found from 31 collinear starts. On one structure close to the final one, rougher runs with fewer k-points give the states these energies in meV per Fe, by the share of Fe–Fe pairs that are opposed: this order (all at 3.76 Å and all at 3.82 Å), −167; none at 3.76 Å and all at 3.82 Å, −82; half at 3.76 Å and half at 3.82 Å, −34; none at 3.76 Å and half at 3.82 Å, −28; parallel, 0. With each relaxed and with the full k-points, this state lies 81 meV per Fe below parallel spins. The list leaves out further states, from −27 up. In the list, the states at −82, −34, −28 and 0 are metals.", "Band gap (PBEsol): 0.37 eV, direct, at the zone-boundary point k = (0, 0.5, 0.5). Here k is in the reciprocal axes of the conventional cell."]}, "run_times": {"this_calculation": ["PBEsol single point, 22 runs (20 atoms): from 5 s (96 k-points, light settings) to 50 s (96 k-points, spin-polarised, light settings) on 4 vCPUs, summing to 6.7 min.", "PBEsol single point, 20 runs (spin-polarised): from 8 s (40 atoms, 36 k-points, light settings) to 2.5 min (80 atoms, 32 k-points, light settings) on 16 vCPUs, summing to 8.8 min.", "PBEsol relaxation, 10 runs (spin-polarised): from 85 s (20 atoms, 420 k-points, 4 steps) to 17 min (80 atoms, 48 k-points, 10 steps) on 16 vCPUs, summing to 70 min.", "PBEsol single point with band energies, 2 runs (20 atoms, 200 k-points, spin-polarised): 17 s (bands at 40 k-points) and 24 s (bands at 181 k-points) on 16 vCPUs (AMD EPYC).", "Together these used 22 vCPU-hours."]}}